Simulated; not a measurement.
{"formula": "C6H10S", "space_group": "C2/c", "property": "lattice thermal conductivity", "of": {"temperature_K": 300}, "method": {"name": "the phonons' Boltzmann equation with three-phonon, four-phonon and isotope scattering, and wave-like tunnelling between branches, on forces from r²SCAN+rVV10", "program": "The DFT code, phono3py 4.13 and FourPhonon 1.3, with our own scripts for the force constants", "known_error": "In our tests near 300 K, some in PBEsol, crystals that were too anharmonic for this method or had imaginary modes came out at 0.3 to 4 times the measured value."}, "notes": ["An element's sites are numbered in the order in which the structure lists them.", "Wavevectors q are in the reciprocal axes of the conventional cell.", "The remaining notes are on the crystal's structure and ground state.", "In a crystal of molecules, the gap in r²SCAN+rVV10 was typically 35 to 45% narrower than by G₀W₀ in our tests."], "caution": "Some of these results are doubtful; see the notes after them.", "values": {"conductivity_W_per_m_K": null}, "structure": {"cell": {"a": 11.016, "b": 10.119, "c": 5.909, "beta": 102.84}, "sites": [["C", "8f", 0.0639, 0.2184, 0.0701], ["C", "8f", 0.1746, 0.2883, 0.2074], ["C", "8f", 0.1794, 0.4175, 0.2511], ["H", "8f", 0.0094, 0.2872, 0.5115], ["H", "8f", 0.0881, 0.1556, 0.9361], ["H", "8f", 0.1009, 0.4815, 0.1815], ["H", "8f", 0.2541, 0.2261, 0.2808], ["H", "8f", 0.238, 0.037, 0.6438], ["S", "4e", 0, 0.1026, 0.25]], "relaxed_in": "r²SCAN+rVV10", "starting_structure": "a measured one from the Crystallography Open Database"}, "ground_state": {"method": "r²SCAN+rVV10", "program": "dft", "energy_above_hull_meV_per_atom": 170, "magnetic_order": "none"}, "notes_on_the_results": {"notes": ["The conductivity isn't settled, since the calculation gives its phonons a mean width of 48.1% of their frequencies, counting none as over 100%, which is too wide for the method, whose limit is 8%. That width may be the method's error, since the crystal has stiff bonds, with phonons up to 3204 cm⁻¹, and where such bonds swing, as in a molecular ion, this method can overstate four-phonon scattering. Without four-phonon scattering, whose calculated rates are unsure once they are so high, the mean width would be 4.2%. The fitted force constants give no imaginary phonon.", "Much of the heat would pass by tunnelling between modes, which this method overestimates in a crystal of weakly bound layers, chains or molecules. The solution itself came to 4.31 W/(m K), as a mean over directions. That and the figures below may be far off, and count as no values. In our tests, crystals that were too anharmonic mostly came out at 0.4 to 0.9 times their measured conductivities, but CuI at 4 times. The force constants were fitted to the forces in 70 randomly displaced supercells, with Born charges found by perturbation theory with r²SCAN.", "By direction, the solution came to 5.64 W/(m K) along a, 4.44 along b and 1.89 along c, and its principal values are 1.37, 4.44 and 7.11. The lowest lies 18° from c. The lowest isn't settled, since much of it is tunnelling between modes, which this method overestimates across weakly bound layers or chains. The middle principal value, 4.44, may be too high, since 99% of it is tunnelling between modes, which this method overestimates across weakly bound chains or molecules.", "The heat capacity is 1.58 MJ/(m³ K). In displacements as large as classical thermal motion's, the cubic forces are 14% of the harmonic ones. The strongest bonds set that figure, which says little of a loosely held atom. Over all the modes, most of which carry little heat, the phonons' widths are on average 48.1% of their frequencies, and would be 4.2% without four-phonon scattering. Four-phonon collisions make 44% of the scattering of those that carry the heat.", "Half of the heat is carried by phonons below 35 cm⁻¹, and nine tenths below 68, in a spectrum that reaches 3204 and whose widest gap runs from 1676 to 3014. Half is carried by free paths of over 3.3 nm, in modes that hold 0.39% of the heat capacity. Half is carried by phonons that are faster than 2.1 km/s, and half by those that live longer than 1.8 ps. These medians follow whichever modes still carry the heat, so more scattering can raise them.", "By frequency, 20% of the heat is carried below 20 cm⁻¹, and from there, in steps of 10 cm⁻¹, the shares are 21, 37, 7, 4, 3, 3 and 2%, with 5% above 90. By branch, counted from the lowest at each wavevector, the first 6 carry 24, 36, 25, 2, 2 and 1%, and the other 96 together 9%.", "These are the 8 modes with the largest shares of the heat on this mesh of 126 wavevectors, each with its number of equivalent wavevectors, its frequency, speed and lifetime, and their joint share: branch 3 at q = (1/3, 0, 0), ×2, 39 cm⁻¹, 4.0 km/s, 3.0 ps, 13.8%; branch 2 at q = (0, 0, 1/7), ×2, 17 cm⁻¹, 2.9 km/s, 6.8 ps, 12.5%; branch 2 at q = (1/3, 0, 1/7), ×2, 32 cm⁻¹, 2.9 km/s, 2.8 ps, 5.2%; branch 3 at q = (0, 0, 1/7), ×2, 29 cm⁻¹, 3.2 km/s, 2.1 ps, 4.6%; branch 1 at q = (1/3, 0, −1/7), ×2, 20 cm⁻¹, 2.1 km/s, 2.9 ps, 3.5%; branch 2 at q = (1/3, 0, 0), ×2, 21 cm⁻¹, 2.7 km/s, 1.5 ps, 3.1%; branch 1 at q = (1/3, 0, 0), ×2, 18 cm⁻¹, 1.8 km/s, 3.3 ps, 3.0%; branch 3 at q = (1/3, 0, −1/7), ×2, 49 cm⁻¹, 3.8 km/s, 0.69 ps, 2.6%. The modes nearest Γ also stand for the longer waves that the mesh misses, so their shares, and those of the lowest frequencies, depend on the mesh. The four-phonon rates are sampled at random, so the lifetime and share of a mode that is scattered mostly that way can be far off.", "It would be 7% higher without four-phonon scattering, the same with one isotope of each element, and the same by relaxation times. Tunnelling between modes gives 97% of it, or 4.2 W/(m K), which is left out of the shares of the heat above. In grains of 100 nm, whose walls scatter every phonon, it is 4.30 W/(m K), or 100% as much. That includes 4.2 W/(m K) of tunnelling, which was calculated again with the walls' scattering added to the modes' widths. Of the heat in those grains, tunnelling aside, half is carried below 35 cm⁻¹ and nine tenths below 70, and the lowest three branches carry 84%. Tunnelling isn't calculated again for the mean values without four-phonon scattering and with one isotope of each element, but is held at 4.2 W/(m K).", "By the fitted force constants, the lowest optical mode at Γ is 47 cm⁻¹, with 59% of its kinetic energy on S, 30% on C (17% on C3) and 11% on H; and the lowest mode of the waves that double the cell, at the zone-boundary point q = (1, 0, 0), is 31 cm⁻¹, with 76% of its kinetic energy on C (35% on C3 and 25% on C2), 12% on H and 12% on S. Under 40 cm⁻¹ the fit can be off by tens of cm⁻¹, and can hide a weak instability. A mode can be low because its atoms are heavy, so these shares needn't show which atom is held most loosely.", "At 300 K its phonons are strongly damped. Heat then also shifts their frequencies, which is left out, and can change the value by a third or more. The widths and the four-phonon share may be too high, and the conductivity too low, since the crystal has stiff bonds, with phonons up to 3204 cm⁻¹, and where such bonds swing, as in a molecular ion, this method can overstate four-phonon scattering. Hydrogen's zero-point motion is large, and its effect on the force constants is left out. In our test, r²SCAN gave LiH 1.5 times its measured conductivity, and NaH 3 times a pressed pellet's.", "In its harmonic spectrum, by frozen waves, a mode at Γ or on the zone's boundary is too soft, beside the calculation's noise, to be sure of its frequency or that it's real.", "The remaining notes are on the crystal's structure and ground state.", "Its volume ends 7% smaller than in the measured structure from which it began. The calculation leaves out thermal and zero-point expansion."]}, "run_times": {"this_property": ["Drawing of randomly displaced supercells: 4 s on 4 vCPUs (AMD EPYC).", "r²SCAN+rVV10 single point, 74 runs: from 4 s (102 atoms, 2×2×2 k-mesh) to 56 s (170 atoms, 9 k-points) on 16 vCPUs, summing to 18 min.", "r²SCAN DFPT permittivity and Born charges with their ground state (34 atoms, 30 k-points, further k-points of its own for the field's response): 11 s on 16 vCPUs (Intel Xeon).", "phono3py and FourPhonon, phonon Boltzmann transport with three-phonon scattering and randomly sampled four-phonon processes, after a fit of force constants to given forces (34 atoms, 126 three-phonon q-points): 12 min on 16 vCPUs (AMD EPYC).", "Together these used 8.1 vCPU-hours."]}}